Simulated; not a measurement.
{"formula": "SrGaSbO", "space_group": "P6_3mc", "property": "spin–orbit splittings at the band edges", "method": {"name": "r²SCAN with spin–orbit coupling", "program": "dft", "known_error": "In our tests on 11 semiconductors with no atom heavier than tellurium, r²SCAN's split-off energies were typically 5% under the measured ones (in Carrier and Wei, arXiv:cond-mat/0403409), while its gaps are usually too narrow, and its spin splittings have had only one test against measurement (Sakano et al., arXiv:1205.3005)."}, "notes": ["The bands, and so the gap, were made self-consistent with spin–orbit coupling, with no atom moved.", "The remaining notes are on the crystal's structure and ground state.", "The gap in r²SCAN is typically 20 to 30% too narrow, by our tests.", "With spin–orbit coupling a gap in r²SCAN is usually too narrow, so it needn't be nearer the real one than the gap without."], "caution": "The crystal's structure or ground state is in some doubt; see the notes after the results.", "structure": {"cell": {"a": 4.216, "c": 12.336}, "sites": [["Sr", "2b", "1/3", "2/3", 0], ["Ga", "2a", 0, 0, 0.2012], ["Sb", "2b", "1/3", "2/3", 0.2857], ["O", "2a", 0, 0, 0.0501]], "relaxed_in": "r²SCAN", "starting_structure": "a guess, made by putting other elements into another crystal's structure, and relaxing or resizing it with learned potentials"}, "values": {"r²SCAN_gap_without_the_coupling_eV": 1.4, "r²SCAN_gap_with_the_coupling_eV": 1.19, "valence_top_at": "Γ", "conduction_bottom_at": "M", "valence_spin_splitting_meV": 0, "valence_spin_splitting_coefficient_α_eV_Å": "under 0.05", "conduction_spin_splitting_meV": 0, "conduction_spin_splitting_coefficient_α_eV_Å": 0.07}, "ground_state": {"method": "r²SCAN", "program": "dft", "energy_above_hull_meV_per_atom": 7, "magnetic_order": "none"}, "notes_on_the_results": {"notes": ["Without the coupling, neither edge is a threefold level that lies clear of the other bands, so no split-off energy is given.", "Spins at the valence edge: the band's two branches lie within 1 meV of each other. Near Γ they have no splitting that is linear in k, or one with a coefficient under 0.05 eV Å.", "Spins at the conduction edge: the band's two branches lie within 1 meV of each other. Near M they part by 2αk, with a linear coefficient α of 0.07 eV Å along [0 1 0], under 0.05 along [2 1 0], and next to nothing at right angles to both. The spins turn the opposite way to k as k goes round the point, in Dresselhaus's pattern. Their component along any one axis makes up at most 69% of their squared length, with each direction of k weighted by its splitting squared. The points that are equivalent to it, or nearly, have other axes, and over them all the share is 50%. Rashba's pattern makes up 4% of the spins' squared length, with the same weights.", "The remaining notes are on the crystal's structure and ground state.", "The crystal lies 7 meV per atom above another structure of this formula, one from our own calculations in space group R3m."]}, "run_times": {"this_property": ["r²SCAN+SOC single point with band energies (8 atoms, 72 k-points, with a search for the band edges over many further k-points): 20 s on 16 vCPUs (AMD EPYC)."]}}